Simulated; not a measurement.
{"formula": "MgTi2O2(PO4)2", "space_group": "P2_1/c", "property": "point defect", "of": {"defect": "Al on Ti's site"}, "method": {"name": "r²SCAN supercell at one k-point, searched from several starting structures in PBEsol, relaxed in VASP, given its energies by single points in our DFT code, corrected for its size, and set against HSE06's band edges", "program": "VASP 6.6.1 for the supercells' structures, with our DFT code for their energies, our DFT code for the band edges and the permittivity, and pydefect 0.10.1 for the correction", "known_error": "Twenty-four acceptors' levels were 0.26 eV from measured ones on average, and mostly too deep; formation energies were 0.5 eV off for Schottky and Frenkel pairs, nearly all in halides, and a like calculation of neutral oxygen vacancies was 0.8 eV off. All those tests but the oxygen vacancies' had VASP's energies for the supercells, and not our DFT code's. The cells weren't relaxed again in our DFT code, which would usually change the energies only slightly. A capture's relaxation and emission peak are more sensitive to that."}, "notes": ["Charges from +3 to −1 were calculated, in a supercell of 90 atoms whose images lie 10.4 Å apart. There, at one mean-value k-point, away from Γ, VASP relaxed 15 defect structures with PBEsol, and then, with r²SCAN, the best at each charge that the defect held. A relaxation stops, often at its first step in the second functional, once it is predicted to gain under 4 meV more in the first or 8 meV in the second, and that gain is counted. One that runs out of steps may have up to 50 meV left. The size correction (after Kumagai and Oba) uses a static permittivity of 8.9 to 14.2 by axis.", "Its structure at a charge of +1 isn't described here, and may differ by bonds that are broken or made. Only the nearest neighbours are listed, so longer bonds may be left out. In such a compound of Ti, HSE06's gap may be too wide as well as too narrow, and the levels' depths err with it. The edges' error also passes into the formation energies of charged states, and of those with a shallow or localised carrier.", "The remaining notes are on the crystal's structure and ground state.", "In a wide-gap oxide of Ti, V, Nb, Ta, Mo or W, the gap in r²SCAN is typically 0 to 15% below the measured edge of absorption, by our tests."], "caution": "Some of these results are doubtful; see the notes after them.", "values": {"host_band_gap_eV": 5.07, "stable_charges": null, "transition_levels": [{"charges": "+2/+1", "above_valence_band_eV": null, "below_conduction_band_eV": null}, {"charges": "+1/0", "above_valence_band_eV": null, "below_conduction_band_eV": null}, {"charges": "0/-1", "above_valence_band_eV": 1.89, "below_conduction_band_eV": 3.18}], "formation_energy_with_fermi_level_at_valence_band_top_eV": {"+2": null, "+1": null, "0": 1.8, "-1": 3.68}, "formation_energy_with_fermi_level_in_mid_gap_eV": 1.15, "growth_for_these_energies": {"favours_the_defect": "most", "chemical_potentials_from_elements_at_0_K_eV": {"Al": -6.82, "Ti": -7.78}, "in_equilibrium_with": ["O₂ gas at 1000 K and 1 bar", "solid TiO₂ from the Materials Project", "solid AlPO₄ from the Materials Project", "solid Mg₃(PO₄)₂ from the Materials Project"]}, "unpaired_electrons": {"+2": null, "+1": 0, "0": 1, "-1": 0}, "capture_of_a_carrier": {"charge_before": 0, "captures": "electron", "zero_phonon_line_eV": 3.18, "relaxation_energy_eV": 1.65, "mean_phonon_energy_meV": 66, "huang_rhys_factor": 24.8, "classical_barrier_to_nonradiative_capture_eV": 0.36, "emission_peak_if_radiative_eV": 1.54, "emission_width_at_300_K_eV": 0.84}}, "structure": {"cell": {"a": 7.36, "b": 7.404, "c": 7.323, "beta": 119.47}, "sites": [["Mg", "2a", 0, 0, 0], ["Ti", "4e", 0.2665, 0.2225, 0.793], ["P", "4e", 0.2444, 0.6216, 0.9947], ["O", "4e", 0.0593, 0.7481, 0.4134], ["O", "4e", 0.2139, 0.0034, 0.3136], ["O", "4e", 0.2313, 0.1607, 1.0015], ["O", "4e", 0.2592, 0.5083, 0.1768], ["O", "4e", 0.443, 0.7336, 0.0716]], "relaxed_in": "r²SCAN", "starting_structure": "a calculated one from the Materials Project"}, "ground_state": {"method": "r²SCAN", "program": "our DFT code", "energy_above_hull_meV_per_atom": 0, "magnetic_order": "none"}, "notes_on_the_results": {"notes": ["Aligned by the mean electrostatic potential, HSE06's valence-band top lies 0.77 eV below r²SCAN's, and its conduction-band bottom 0.62 eV above r²SCAN's, whose gap is 3.67 eV with the supercell's settings. Unless it is said below, a deep level stays put while those edges move, so its depth changes by that edge's shift.", "The formation energies and levels are from single points in our DFT code with r²SCAN, at the same k-point, on the structures that VASP relaxed: the perfect cell's and the defect's at charges of +2, +1, 0 and −1. The elements' energies are our DFT code's too, as the chemical potentials are. The structures, the spins, the orbitals that decide which states count and the relaxation that follows a capture are VASP's. So are r²SCAN's own gap and band edges above, and the energy by which the perfect crystal traps a carrier, which therefore compares only roughly with the energies here.", "At a charge of −1, it has 6 O at 1.82 to 2.08 Å, where Ti had 6 O at 1.73 to 2.20 Å. At a charge of 0, with one unpaired electron and 85% of the atoms' spin on one O, it has 6 O at 1.83 to 2.05 Å, where Ti had 5 O at 1.73 to 2.12 Å. At a charge of +2, with one unpaired electron and 86% of the atoms' spin on two O, it has 6 O at 1.75 to 2.10 Å, where Ti had 4 O at 1.73 to 2.09 Å, and lies 0.6 Å off the site, and one O atom has moved 1.7 Å off its site, and two O have formed a bond of 1.37 Å.", "At a charge of 0 the defect can capture an electron from the conduction-band bottom, which frees 3.18 eV. The atoms then move, by 2.5 amu^½ Å in mass-weighted distance, and give 1.65 eV to phonons, so the emission peaks at 1.54 eV. Of that relaxation, 0.38 eV is the correction for the cell's size, mostly for the ions' polarisation beyond it. The motion and its forces are only those within the cell. By the forces that set off that motion, the phonons' mean energy is 66 meV, and so the Huang–Rhys factor is 25. That makes the band 0.78 eV wide at half its height in the cold, and 0.84 eV at 300 K. The two states' parabolas cross 0.36 eV up, which is the classical barrier to capture without light. Any error in HSE06's gap passes into these energies. Stiff modes rule the phonons' mean energy, so the Huang–Rhys factor is a lower bound. The electron is taken from its band's edge, though by this method it first traps itself in this crystal, by 0.78 eV, which would lower the zero-phonon line by as much. In our tests in GaN, this method's emission peaks were 0.15 to 0.9 eV too low.", "The closed shell at a charge of +1 came out unstable beside a stable open one, from whose structure it wasn't started. So a lower form or spin of it may have been missed, and its energy and levels aren't settled.", "These numbers aren't settled, and are only for information. With the Fermi level at the valence-band top, the formation energy came out at 1.87 eV at a charge of +1.", "O₂ is taken as no richer than at 1000 K and 1 bar, and all else is at 0 K. With the Fermi level less than 1.38 eV below the conduction-band bottom its energy is below zero, so it would form until it had pushed the Fermi level back.", "With two or more holes, this defect may have a lower structure than the search found, since two O atoms can then bond, and not every pair was tried. So the values that this is likeliest to change aren't given, and the others are for the structures that were found."]}, "run_times": {"this_property": ["Our DFT code, r²SCAN single point, 6 runs: from 15 s (30 atoms, 36 k-points) to 99 s (90 atoms, 1 k-point, spin-polarised, charged cell) on 4 vCPUs, summing to 5.8 min.", "Our DFT code, HSE06 single point with band energies (30 atoms, 20 k-points, bands at 3 k-points): 1.8 min on 16 vCPUs (AMD EPYC).", "Our DFT code, r²SCAN single point with band energies (30 atoms, 64 k-points, bands at 4 k-points): 7 s on 16 vCPUs (AMD EPYC).", "Our DFT code, r²SCAN DFPT Γ-point phonons, permittivity and Born charges with their ground state (30 atoms, 36 k-points, further k-points of its own for the field's response): 82 s on 16 vCPUs (AMD EPYC).", "pydefect, finite-size charge corrections, 17 runs: 2 to 3 s each on 4 vCPUs (AMD EPYC), summing to 36 s.", "Its runs, timed or not, include those on the perfect crystal, and any on an element, but not those behind its hull of competing phases."]}}